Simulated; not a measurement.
{"formula": "Ta3PtN", "space_group": "P2_1/m", "property": "optical response and colour of a metal", "method": {"name": "r²SCAN", "program": "dft", "known_error": "In our tests on 21 metals, its reflectance near 633 nm missed the measured one by 4 percentage points in the median, but by 19 to 28 in copper, TiN and AuAl₂, and in an earlier test by 38 in VN."}, "notes": ["The spectrum is that of independent particles, without local fields or spin–orbit coupling. The free electrons' damping isn't calculated, but taken as 0.1 eV. The transitions between bands are smeared by 0.1 eV, and their lifetimes, which would smooth peaks and dips, are left out.", "A reflectance is a flat surface's at normal incidence, and the colour is that of its mirror reflection in daylight. They and ε are means over polarisations. The film is free-standing and has that mean ε, and the sunlight is AM1.5G. The sphere is far smaller than the wavelength, and a value for a range is a mean over photon energy.", "The lowest plasmon is taken as the first energy at which ε₁ rises through zero with an ε₂ under 2, or under 5 if that zero is sharp. The strongest peak of energy loss can lie far higher. Over 8 eV ε₁ often grazes zero, so the plasmon can be many eV wide, and another zero could have counted. Its energy hasn't been tested against measurement."], "values": {"unscreened_plasma_energy_of_free_electrons_eV": 3.5, "least_unscreened_plasma_energy_over_polarisations_eV": 2.44, "polarisation_of_plasmon_and_onset": "in the direction in which the crystal conducts best", "lowest_plasmon_eV": 22.34, "interband_onset_eV": null, "reflectance_percent": {"450 nm": 51, "550 nm": 49, "633 nm": 51, "650 nm": 52}, "permittivity_at_633_nm": {"ε1": 3.7, "ε2": 20}, "interband_ε2": {"0.5 eV": 72, "0.75 eV": 46, "1 eV": 32, "1.25 eV": 26, "1.5 eV": 27, "2 eV": 20, "3 eV": 19, "5 eV": 11}, "colour_CIELAB": {"L*": 76, "a*": 2, "b*": -1, "C*": 3}, "sunlight_absorbed_by_an_opaque_piece_percent": 44, "daylight_through_a_10_nm_film_percent": 23, "width_of_hyperbolic_range_eV": 0.0, "absorption_of_a_small_sphere_in_water_um2_per_um3": {"400 to 700 nm": 11, "700 to 1350 nm": 4.7}, "mean_interband_ε2_from_800_to_2500_nm": 37}, "structure": {"cell": {"a": 5.967, "b": 3.071, "c": 7.958, "beta": 90.52}, "sites": [["Ta", "2e", 0.1342, 0.25, 0.1305], ["Ta", "2e", 0.6387, 0.25, 0.1482], ["Ta", "2e", 0.6472, 0.25, 0.5955], ["Pt", "2e", 0.1166, 0.25, 0.6309], ["N", "2e", 0.6156, 0.25, 0.8688]], "relaxed_in": "r²SCAN", "starting_structure": "a calculated one from the Alexandria database"}, "ground_state": {"method": "r²SCAN", "program": "dft", "energy_above_hull_meV_per_atom": 96, "magnetic_order": "none"}, "notes_on_the_results": {"notes": ["The free electrons' plasma energy is 3.50 eV (4.3 along b, 3.6 nearly perpendicular to the bc plane and 2.4 at 6° from c). The plasmon is given for light polarised in the direction in which the crystal conducts best. That polarisation's ε₁ first rises through zero at 2.12 eV, but with an ε₂ of 21 that is too damped to count as a plasmon. The lowest zero that is sharp, or has little loss, is the plasmon at 22.34 eV.", "For light polarised in the direction in which the crystal conducts best, the ε₂ of the transitions between bands is already over 1 at 0.3 eV, the lowest energy that is looked at, so no onset is given. A clear window, in which it stays under 1 just above the plasmon, is looked for only where the plasmon lies under 5 eV.", "At 633 nm, by axis, ε is −1.3 + 22i along b, 3.1 + 23i at 25° from a and 9.2 + 16i at 25° from c. Depending on the polarisation, the reflectance runs from 45 to 56%, a contrast of 11 points.", "The absorption of a small sphere of it in water has no strong, clear peak between 0.5 and 5 eV, but rises to 44 μm² per μm³ by 5 eV. The sphere's plasmon needs ε₁ near −3.5 and a small ε₂.", "From 2.73 eV to 5.25 eV, ε₁ is negative for one polarisation and positive for another, and that is the widest of several such stretches. But to count as hyperbolic it has to be larger in size than ε₂ in both, and no such range is 0.05 eV wide. Within that stretch it comes nearest at 3.44 eV, where ε is −1.2 + 15i along b and 4.3 + 18i at 41° from c."]}, "run_times": {"this_property": ["r²SCAN single point with independent-particle optics (10 atoms, 400 k-points, 200-point k-mesh for the optics, 150 bands, k·p interpolation between the k-points): 4.2 min on 4 vCPUs (Intel Xeon)."]}}